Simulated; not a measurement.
{"formula": "CaPd5", "space_group": "P6/mmm", "property": "orbital make-up of the electronic states", "method": {"name": "r²SCAN, with Löwdin's projections of the states", "program": "our DFT code", "known_error": "In our tests on 61 crystals, our DFT code and VASP agreed within 0.05 eV on a centre and 1 point on a share nine times in ten, but another choice of orbitals often changes a share by 10 to 60% of itself, and typically moves a centre by 0.1 eV, or by 0.3 for an early metal's d and 0.7 for a metal's p."}, "notes": ["Our DFT code projects the states on free atoms' orbitals, made orthogonal by Löwdin's method, and our own script averages over energy, so counts and shares are approximate.", "A shell's centre is the mean energy of the middle 80% of its filled states, over all its element's atoms, and its marks are the means around their 10% and 90% points. Its count includes its share of the bonds, so a formally empty shell has one too.", "Energies are from the Fermi level, and states are counted down to −12 eV. A shell may have gaps between its marks, so its centre is a mean and needn't be a level. Weight in a distant band can pull a mark far out, and the centre too.", "Densities of states are of both spins, and are converged to about 5%, except beside narrow peaks and in dips. Those at the Fermi level are averaged over about 0.1 eV, so beside a steep edge they take in its tail.", "The rest of the states lies in shells that aren't named, such as most elements' outer s, or in no orbital, as between the atoms. Most metals' empty p shells aren't projected on, so their neighbours' counts and shares take in part of that weight.", "The empty d shell of Ca is projected on for the shares, and not for the counts.", "The d shell of Ca is wide enough to take in part of the neighbours' states, so its weight at the Fermi level can be too high."], "caution": "The crystal's structure or ground state is in some doubt; see the notes after the results.", "structure": {"cell": {"a": 5.298, "c": 4.417}, "sites": [["Ca", "1a", 0, 0, 0], ["Pd", "2c", "1/3", "2/3", 0], ["Pd", "3g", 0.5, 0, 0.5]], "relaxed_in": "r²SCAN", "starting_structure": "a calculated one from the Materials Project"}, "values": {"filled_shells": {"Pd 4d": {"electrons_per_atom": 9.4, "centre_eV": -2.57, "lower_mark_eV": -4.4, "upper_mark_eV": -0.8}}, "states_at_the_fermi_level_per_eV_per_atom": 0.89, "mean_states_per_eV_per_atom_in_ranges_from_the_fermi_level": {"−1.5 to 0 eV": 1.62, "−0.3 to 0 eV": 0.8, "0 to 0.3 eV": 0.91, "0 to 1.5 eV": 0.38}, "shares_at_the_fermi_level_percent": {"Pd 4d": 86, "Ca 3d": 2, "the rest": 11}, "states_at_the_fermi_level_per_eV_per_atom_of_its_element": {"Ca 3d": 0.13, "Pd 4d": 0.92}}, "ground_state": {"method": "r²SCAN", "program": "our DFT code", "energy_above_hull_meV_per_atom": 8, "magnetic_order": "none"}, "notes_on_the_results": {"notes": ["Within 1.5 eV of the Fermi level the density of states, per eV and atom and averaged over about 0.1 eV, is highest (3.19) at −1.25 eV. It stays above half of that from −2.03 to −0.83 eV. Within 1.5 eV of the Fermi level it is lowest (0.23) at +0.50 eV.", "The remaining notes are on the crystal's structure and ground state.", "Learned potentials relaxed some other structures of this formula and put them higher, and DFT didn't calculate them, so one may still be lower."]}, "run_times": {"this_property": ["Our DFT code, r²SCAN single point with density of states, 2 runs (6 atoms, 8×8×8 k-mesh, 2,940-point k-mesh for the density of states): 17 s each on 4 vCPUs (AMD EPYC).", "Of these, the runs added for the analysis of the shells used 68 vCPU-seconds.", "Of these, the runs added for the analysis of the Fermi level used 68 vCPU-seconds."]}}